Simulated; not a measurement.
{"formula": "K3Bi2PaO9", "space_group": "P-3m1", "property": "spin–orbit splittings at the band edges", "method": {"name": "r²SCAN with spin–orbit coupling", "program": "dft", "known_error": "In our tests on 11 semiconductors with no atom heavier than tellurium, r²SCAN's split-off energies were typically 5% under the measured ones (in Carrier and Wei, arXiv:cond-mat/0403409), while its gaps are usually too narrow, and its spin splittings have had only one test against measurement (Sakano et al., arXiv:1205.3005)."}, "notes": ["The bands, and so the gap, were made self-consistent with spin–orbit coupling, with no atom moved.", "The crystal has an inversion, which with time reversal keeps every level twofold, so no band's spins are split.", "The remaining notes are on the crystal's structure and ground state.", "Few compounds of Pa have been made, so a missing competing phase is likelier than usual.", "Where empty 5f levels set the gap, that in r²SCAN can be far narrower than a hybrid functional's, and we haven't tested it against measurement."], "structure": {"cell": {"a": 5.976, "c": 7.347}, "sites": [["K", "1a", 0, 0, 0], ["K", "2d", "1/3", "2/3", 0.3242], ["Bi", "2d", "1/3", "2/3", 0.837], ["Pa", "1b", 0, 0, 0.5], ["O", "3e", 0.5, 0, 0], ["O", "6i", 0.1685, 0.8315, 0.6707]], "relaxed_in": "r²SCAN", "starting_structure": "a calculated one from the Alexandria database"}, "values": {"r²SCAN_gap_without_the_coupling_eV": 0.38, "r²SCAN_gap_with_the_coupling_eV": 0.3, "valence_top_at": "Γ", "conduction_bottom_at": "Γ", "valence_spin_splitting_meV": 0, "valence_spin_splitting_coefficient_α_eV_Å": 0, "conduction_spin_splitting_meV": 0, "conduction_spin_splitting_coefficient_α_eV_Å": 0}, "ground_state": {"method": "r²SCAN", "program": "dft", "energy_above_hull_meV_per_atom": 24, "magnetic_order": "none"}, "notes_on_the_results": {"notes": ["Without the coupling, the valence edge at A has three levels within 17 meV. With it, the second pair of levels there lies 15 meV lower than the first, and the third 30 meV lower. The closest fit to one threefold level has a split-off energy of 19 meV. That doesn't count as a value, since unrelated levels can fit so small an energy by chance.", "Without the coupling, the conduction edge isn't a threefold level that lies clear of the other bands, so it gets no split-off energy."]}, "run_times": {"this_property": ["r²SCAN+SOC single point with band energies (15 atoms, 100 k-points, with a search for the band edges over many further k-points): 17 s on 16 vCPUs (Intel Xeon)."]}}